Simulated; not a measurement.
{"formula": "V2AuSn", "space_group": "I4/mmm", "property": "magnetic ground state among collinear orders", "method": {"name": "r²SCAN", "program": "dft", "known_error": "On metals of V to Ni other than oxides and halides in our tests, it told rightly whether a magnet has a net moment or is an antiferromagnet in 82 of 96, made strong magnets' net moments 14% too large on average, and gave moments to 13 of 22 that have no magnetic order. Its competing phases and elements may have used any of our builds. Put on one zero, their energies agreed within 0.13 meV per atom in nine of ten, but about one magnetic run in fifty ended in another state."}, "notes": ["The moments are spins alone, and a site's is that within a sphere whose radius is about 0.4 of its atom's shortest bond.", "The values with spin–orbit coupling rest on a further run, with no atom moved and the spins started along c. All the others leave it out.", "Plain r²SCAN's moments in the antiferromagnetic metals that we tested were about right where the measured ones are large, but 1 to 2 μB too high where those are about 2 μB or less. Plain r²SCAN also gives moments, small or large, to many metals that have no magnetic order.", "r²SCAN's large moments on V made several metals' volumes over 5% too large in our tests."], "caution": "Some of these results are doubtful; see the notes after them.", "structure": {"cell": {"a": 4.013, "c": 8.379}, "sites": [["V", "4d", 0, 0.5, 0.25], ["Au", "2a", 0, 0, 0], ["Sn", "2b", 0, 0, 0.5]], "relaxed_in": "r²SCAN", "starting_structure": "a calculated one from the Alexandria database"}, "values": {"magnetic_order": "antiferromagnetic", "kind_of_order_is_decided_in_this_method": true, "net_moment_μB_per_formula_unit": 0.0, "site_moments_μB": {"V": [2.09, -2.09]}, "with_spin_orbit": {"sizes_of_spin_moments_μB": {"V": 2.08}}, "without_it_on_the_same_k_points": {"sizes_of_spin_moments_μB": {"V": 2.09}}, "list_of_orders": [{"order": "the ground state's order (spins opposed in all of the V–V pairs at 2.84 Å and all at 4.19 Å)", "energy_meV_per_magnetic_atom": -412}, {"order": "spins opposed in all of the V–V pairs at 2.84 Å and none at 4.19 Å", "energy_meV_per_magnetic_atom": -332}, {"order": "spins opposed in half of the V–V pairs at 2.84 Å and none at 4.19 Å", "energy_meV_per_magnetic_atom": -183}, {"order": "spins opposed in half of the V–V pairs at 2.84 Å and all at 4.19 Å", "energy_meV_per_magnetic_atom": -108}, {"order": "parallel spins", "energy_meV_per_magnetic_atom": 0}]}, "ground_state": {"method": "r²SCAN", "program": "dft", "energy_above_hull_meV_per_atom": 0}, "notes_on_the_results": {"notes": ["By their coarse meshes of k-points, the list's energies can be several meV off.", "Spins are opposed in all of the V–V pairs at 2.84 Å and in none at 4.01 Å. The spins form alternating (101) layers, 1.8 Å apart.", "This is the lowest state found from 16 collinear starts. The list's distances and energies, per V, are from rougher runs with fewer k-points, on one structure close to the final one. With the two compared states relaxed and with the full k-points, this state lies 284 meV per V below the state without moments. The list leaves out further states, from −49 up."]}}